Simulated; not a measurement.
{"formula": "BiIn3Te6", "space_group": "P2_1/m", "property": "doping limits", "method": {"name": "r²SCAN+rVV10 supercells of the charged native defects, at one k-point, corrected for their size, and set against HSE06's band edges", "program": "VASP 6.6.1, with our DFT code for the band edges and the permittivity, and pydefect 0.10.1 for the correction", "known_error": "Where two crystals' limits differed by 0.75 eV or more, the one with the lower value had reached the higher measured carrier density in 26 of 26 p-type pairs, mostly against three oxides, and 36 of 47 n-type ones, and in wide gaps the limits can be too hopeful by 0.7 eV or more."}, "notes": ["A limit is the Fermi level at which the first of these native defects costs nothing, and says nothing of whether a dopant dissolves or is shallow.", "The remaining notes are on the crystal's structure and ground state.", "Without spin–orbit coupling, the gap in r²SCAN+rVV10 of a compound of Pb, Bi or Po can be far wider than the real one, as it is in PbTe and Bi₂Te₃."], "values": {"host_band_gap_eV": 0.24, "p_type_limit_above_valence_band_eV": -0.65, "n_type_limit_below_conduction_band_eV": null, "growth_for_these_limits": "the best for each doping"}, "structure": {"cell": {"a": 12.458, "b": 4.265, "c": 13.889, "beta": 116.92}, "sites": [["Bi", "2e", 0.2268, 0.25, 0.2398], ["In", "2e", 0.2086, 0.25, 0.9373], ["In", "2e", 0.4576, 0.25, 0.6641], ["In", "2e", 0.8454, 0.25, 0.3108], ["Te", "2e", 0.0066, 0.25, 0.7225], ["Te", "2e", 0.2067, 0.25, 0.5665], ["Te", "2e", 0.4352, 0.25, 0.1875], ["Te", "2e", 0.6366, 0.25, 0.5903], ["Te", "2e", 0.6503, 0.25, 0.1016], ["Te", "2e", 0.8723, 0.25, 0.961]], "relaxed_in": "r²SCAN+rVV10", "starting_structure": "a calculated one from the Alexandria database"}, "ground_state": {"method": "r²SCAN+rVV10", "program": "our DFT code", "energy_above_hull_meV_per_atom": 69, "magnetic_order": "none"}, "notes_on_the_results": {"notes": ["The limits are from vacancies of Bi, In and Te; interstitial Bi, In and Te; the antisites Te on Bi, Te on In, Bi on In, In on Te, Bi on Te and In on Bi. Of the sites of Te, only three were calculated. Net charges are in brackets, with any spin. With its electrons paired, each is taken at its usual charges, or, if it has none, at growing charges of both signs, up to one that is too great for it, and beyond 4 only as far as its ions' full charges lead. Unpaired electrons are tried where one of those states has a level for them. A listed state needn't be the defect's stable one anywhere in the gap, and at a high charge may include carriers that the host traps beside it. The supercell has 60 atoms, and its images lie 12.5 Å apart. There, at one mean-value k-point, away from Γ, VASP relaxed 73 defect structures with PBEsol, and then, with r²SCAN+rVV10, each defect's best at each charge that it held. A relaxation stops, often at its first step in the second functional, once it is predicted to gain under 4 meV more in the first or 8 meV in the second, and that gain is counted. One that runs out of steps may have up to 50 meV left. The size correction (after Kumagai and Oba) uses a static permittivity of 19 to 107 by axis, from our DFT code's perturbation theory with r²SCAN. That functional gives this crystal a direct gap of only 0.51 eV, so the permittivity is a rough one, from a coarse k-mesh that avoids the points of high symmetry.", "Aligned by the mean electrostatic potential, HSE06's valence-band top lies 0.12 eV below r²SCAN+rVV10's, and its conduction-band bottom 0.07 eV above r²SCAN+rVV10's, whose gap is 0.05 eV with the supercell's settings. Spin–orbit coupling is left out, and may narrow that gap by up to about 1 eV. The chemical potentials are bounded by the crystal's competing phases, calculated in our DFT code with r²SCAN+rVV10 at 0 K. Any lower form of its own formula is ignored. These energies put the crystal 69 meV per atom above its competing phases of other formulas, so it is taken as level with them, which narrows the chemical potentials' range or fixes them. No growth is in equilibrium with so unstable a crystal. Its own atoms' chemical potentials are on average 0.07 eV higher than those that are used, and one element's may be many times that, which could shift a limit either way.", "p-type limit: −0.65 eV, counted from the valence-band top into the gap, and so inside the band. Only with the Fermi level there would Te on Bi (+) cost nothing. This is with chemical potentials, counted from the elements at 0 K, of −0.26 eV for Bi, −0.64 eV for In and −0.28 eV for Te, in equilibrium with solid Bi₂Te₃ from the Materials Project, solid In₂Te₃ from our own calculations and solid In₇Te₁₀ from the Materials Project. The limit depends on how stable solid In₂Te₃ really is, for which only a predicted structure was used.", "In that growth, with the Fermi level at the valence-band top, the formation energies, in the order in which the donors would pin it, are 0.65 eV for Te on Bi (+), 0.95 eV for interstitial In (+), 1.06 eV for Te on In (+), 1.23 eV for In on Te (+) and 1.50 eV for interstitial Bi (+). Te on Bi (+) has 5 Te at 2.95 to 3.18 Å, where Bi had 5 Te at 3.00 to 3.28 Å.", "n-type limit: not settled, since the whole cell rearranged around the Bi vacancy (3−), which might pin first. The structures that did settle put it at 0.00 eV or more, counted from the conduction-band bottom into the gap. Only with the Fermi level at that value would the In vacancy (3−) cost nothing. This is in the same growth. The limit depends on how stable solid In₂Te₃ really is, for which only a predicted structure was used.", "In that growth, with the Fermi level at the conduction-band bottom, the formation energies, in the order in which the acceptors would pin it, are 0.01 eV for the In vacancy (3−), 0.13 eV for In on Bi (2−), 1.35 eV for In on Te (3−), 0.96 eV for the Te vacancy (2−), 0.55 eV for Bi on Te (−), 1.33 eV for interstitial Te (2−) and 1.54 eV for In on Te (−). Around the In vacancy (3−), its 4 nearest Te (at first 2.79 to 2.84 Å away) move by up to 0.8 Å outwards and 0.3 Å inwards.", "The Te vacancy (2+), interstitial Bi (5+), interstitial Bi (3+), interstitial Bi (4+), interstitial Bi (2+), interstitial In (3+), Te on In (3+), Te on In (2+), Bi on In (2+), Bi on In (+), In on Te (3+), In on Te (5+) and In on Te (4+) are left out, since each doesn't hold that charge here, and takes electrons from the valence band or from distant atoms. Whether a defect holds a charge was tested only in PBEsol or r²SCAN, so a state that is left out might be held with the Fermi level between r²SCAN's band edge and HSE06's. The p-type limit lies beyond r²SCAN's own band edge, so such a state could pin the Fermi level sooner.", "The remaining notes are on the crystal's structure and ground state.", "Spin–orbit coupling takes the ground state's density of states at the Fermi level from 0.00 to 0.02 per eV per atom."]}, "run_times": {"this_property": ["Our DFT code, r²SCAN single point (20 atoms, 18 k-points): 22 s on 4 vCPUs (AMD EPYC).", "Our DFT code, r²SCAN single point (20 atoms, 70 k-points): 16 s on 16 vCPUs (AMD EPYC).", "Our DFT code, r²SCAN single point with band energies, 4 runs (20 atoms, 40 k-points): from 16 s (bands at 15 k-points) to 37 s (bands at 83 k-points) on 16 vCPUs (AMD EPYC), summing to 91 s.", "Our DFT code, HSE06 single point with band energies, 5 runs (20 atoms, 18 k-points): from 5.8 min (bands at 10 k-points) to 11 min (bands at 6 k-points) on 32 vCPUs, summing to 41 min.", "Our DFT code, r²SCAN single point with band energies (20 atoms, 48 k-points, bands at 4 k-points): 16 s on 16 vCPUs (AMD EPYC).", "Our DFT code, r²SCAN DFPT permittivity and Born charges with their ground state (20 atoms, 15 k-points): 6.9 min on 16 vCPUs (AMD EPYC).", "Our DFT code, r²SCAN DFPT Γ-point phonons with their ground state (20 atoms, 15 k-points): 40 min on 16 vCPUs (AMD EPYC).", "pydefect, finite-size charge corrections, 88 runs: 2 to 4 s each on 4 vCPUs, summing to 4.3 min.", "Its runs, timed or not, include those on the perfect crystal, and any on an element, but not those behind its hull of competing phases."]}}